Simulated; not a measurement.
{"material": "Pd(001) on TiO₂-ended SrTiO₃(001) (cubic perovskite structure)", "family": "metal films on oxides and halides", "design": {"metal": "Pd(001)", "substrate": "SrTiO3(001):TiO2"}, "interface": "Pd(001) on TiO₂-ended SrTiO₃(001) (cubic perovskite structure)", "metal_structure": "fcc", "model": "A clean film on a clean face, at 0 K. It is strained to a common cell with at least six of its atoms to a layer, and never to a smaller one or a multiple of that, even where the two lattices match, so it usually meets the face at many different sites. The work of adhesion is the work to part them, or twice the metal's surface energy if that is less. The contact angle follows from it by the Young–Dupré equation.", "method": "r²SCAN+rVV10 with PAW at 450 eV, in the DFT code. The learned potential PET-MAD searched for the face's reconstruction and the film's placing, and DFT relaxed the lowest that it found, with the ceramic's lower half held and the film's outer layers rigid. There is no dipole correction. Each material's crystal and surface energy, and an insulator's band edges, were calculated once beforehand, and aren't among this design's timed runs.", "check_against_measurements": {"summary": "The work of adhesion was compared with published wetting, mostly read at second hand (Harding 1970, Ogino 1973, Li 1992, Gladkikh 2015, and others). Nearly all is of liquid drops, whose works were divided by 0.78, the median ratio of the liquids' measured tensions to the calculated surface energies. On 46 pairs, changes were 0.73 J/m² off, against 0.84 for predicting none, but changes of substrate alone were no better than predicting none, and Fe, Co and Ni on silica came out about 1 J/m² too low. So the least change is supported only for a change of metal. A single contact angle, fitted to all pairs, does better, at 0.60. Pairs that reacted in the laboratory were left out, though some are allowed here, such as Ti on MgO. The angle was not scored, and the height and the barrier are unchecked. Three pairs that were found later, on Y₂O₃ and BaTiO₃, were missed by 0.4 to 0.6 J/m², and leave those figures nearly as they are. Only 16 of the listed crystals were compared, so the rest are unchecked, as are films of Sb, Bi and compounds.", "properties": {"work of adhesion": {"bar": "missed, with an error in a change of 0.73 J/m² where at most 0.45 was allowed, and 73% of signs right where 80% were needed", "least_change_taken_as_resolved": "0.8 J/m²"}}, "failed": {"a work of adhesion's change between two substrates": "an error in a change of 0.68 J/m², against a bar of 0.45 and 0.60 for predicting no change"}}, "warnings": ["A barrier below about 1 eV may be no barrier at all, since r²SCAN's Fermi level stops near its own conduction edge, which lies up to 0.8 eV below HSE06's.", "There is no Hubbard U, and no spin unless the metal is a magnet, so electrons that pass to the oxide's cations are poorly described."], "work_of_adhesion_J_per_m2": 1.51, "work_to_part_J_per_m2": 1.51, "work_to_part_before_sides_relax_J_per_m2": 1.73, "work_to_part_by_PET_MAD_J_per_m2": 0.96, "given_back_as_sides_relax_J_per_m2": {"film": 0.08, "ceramic": 0.14}, "contact_angle_degrees": 106, "metal_surface_energy_J_per_m2": 2.1, "ceramic_surface_energy_mean_of_both_faces_J_per_m2": 1.43, "first_layer_above_highest_ceramic_atom_angstrom": 2.15, "first_layer_to_nearest_ceramic_atom": {"Pd–Sr": {"least_angstrom": 4.15, "mean_angstrom": 4.4, "film_atoms": 10, "film_atoms_near_the_least": 9, "near_means_within_angstrom": 0.35}, "Pd–O": {"least_angstrom": 2.22, "mean_angstrom": 2.42, "film_atoms": 10, "film_atoms_near_the_least": 8, "near_means_within_angstrom": 0.35}, "Pd–Ti": {"least_angstrom": 2.5, "mean_angstrom": 2.77, "film_atoms": 10, "film_atoms_near_the_least": 9, "near_means_within_angstrom": 0.35}}, "in_the_top_angstrom_of_a_cell_of_the_bare_face": "2 O and 1 Ti", "area_angstrom2": 75.9, "film_principal_strains": [0.0014, 0.0014], "angle_as_laid_between_film_shortest_in_plane_bond_and_face_shortest_repeat_degrees": 8.1, "k_mesh": [3, 3, 1], "electron_barrier_with_HSE06_edges_eV": 0.81, "ceramic_HSE06_gap_on_its_mesh_eV": 3.36, "barrier_range_over_the_middle_atoms_eV": 0.24, "barrier_definition": "The bulk's HSE06 conduction edge, lined up on the electrostatic potential at the slab's middle atoms, less the slab's r²SCAN+rVV10 Fermi level. The range is the span of those atoms' line-ups. That span is between single sites of a thin, relaxed slab, and isn't the mean's error. In 173 test designs the innermost atoms alone moved the mean by at most about 0.25 eV.", "bulk_HSE06_and_r2SCAN_edges_seconds_on_16_CPUs": 19, "structure_relaxed_by_PET_MAD": {"cell_angstrom": [[3.897, 7.794, 0.0], [-7.794, 3.897, 0.0], [0.0, 0.0, 28.906]], "elements": ["Sr", "Sr", "Sr", "Sr", "Sr", "O", "O", "O", "O", "O", "Ti", "Ti", "Ti", "Ti", "Ti", "O", "O", "O", "O", "O", "O", "O", "O", "O", "O", "Sr", "Sr", "Sr", "Sr", "Sr", "O", "O", "O", "O", "O", "Ti", "Ti", "Ti", "Ti", "Ti", "O", "O", "O", "O", "O", "O", "O", "O", "O", "O", "Sr", "Sr", "Sr", "Sr", "Sr", "O", "O", "O", "O", "O", "Ti", "Ti", "Ti", "Ti", "Ti", "O", "O", "O", "O", "O", "O", "O", "O", "O", "O", "Pd", "Pd", "Pd", "Pd", "Pd", "Pd", "Pd", "Pd", "Pd", "Pd", "Pd", "Pd", "Pd", "Pd", "Pd", "Pd", "Pd", "Pd", "Pd", "Pd", "Pd", "Pd", "Pd", "Pd", "Pd", "Pd", "Pd", "Pd", "Pd", "Pd", "Pd", "Pd", "Pd", "Pd", "Pd", "Pd", "Pd", "Pd", "Pd", "Pd"], "positions_angstrom": [[-3.896, 3.898, 5.688], [-3.896, 7.795, 5.688], [-7.793, 3.898, 5.688], [0.001, 3.898, 5.688], [0.001, 7.795, 5.688], [-1.949, 5.846, 5.5], [-1.949, 9.743, 5.5], [-5.846, 5.846, 5.5], [1.948, 5.846, 5.5], [-1.949, 1.948, 5.5], [-1.947, 5.846, 7.4], [-1.947, 9.743, 7.4], [-5.844, 5.846, 7.4], [1.95, 5.846, 7.4], [-1.947, 1.949, 7.4], [-3.897, 5.846, 7.446], [-3.897, 9.743, 7.446], [0.0, 1.949, 7.446], [0.0, 5.846, 7.446], [-3.897, 1.949, 7.446], [-1.947, 3.897, 7.447], [-1.947, 7.794, 7.447], [-5.844, 3.897, 7.447], [-5.844, 7.794, 7.447], [1.95, 7.794, 7.447], [-3.897, 3.897, 9.417], [-3.897, 7.794, 9.417], [0.0, 0.0, 9.417], [0.0, 3.897, 9.417], [0.0, 7.794, 9.417], [-1.949, 5.846, 9.417], [-1.949, 9.743, 9.417], [-5.846, 5.846, 9.417], [1.948, 5.846, 9.417], [-1.949, 1.948, 9.417], [-1.974, 5.852, 11.334], [-1.975, 9.736, 11.336], [-5.856, 5.848, 11.336], [1.933, 5.836, 11.337], [-1.965, 1.946, 11.332], [-3.898, 5.843, 11.327], [-3.876, 9.748, 11.33], [0.008, 1.942, 11.375], [0.011, 5.849, 11.432], [-3.884, 1.96, 11.376], [-1.926, 3.897, 11.377], [-1.933, 7.785, 11.33], [-5.834, 3.9, 11.432], [1.957, 3.911, 11.33], [1.951, 7.8, 11.373], [-3.876, 3.888, 13.34], [-3.905, 7.796, 13.362], [-3.928, 11.693, 13.351], [-0.013, 3.867, 13.347], [-0.002, 7.818, 13.341], [-2.081, 5.866, 13.327], [-1.96, 9.61, 13.326], [-5.821, 5.989, 13.324], [2.093, 5.837, 13.325], [-1.944, 1.95, 13.374], [-1.911, 5.867, 15.204], [-1.977, 9.787, 15.206], [-5.827, 5.783, 15.202], [1.88, 5.82, 15.203], [-1.956, 1.948, 15.277], [-3.894, 5.812, 15.352], [-3.88, 9.802, 15.352], [0.023, 1.881, 15.326], [0.006, 5.851, 14.961], [-3.903, 2.036, 15.328], [-1.864, 3.918, 15.328], [-1.894, 7.794, 15.348], [-5.837, 3.904, 14.96], [1.918, 3.912, 15.351], [1.877, 7.789, 15.335], [-0.377, 12.907, 17.448], [-0.678, 10.176, 17.478], [-1.176, 7.425, 17.444], [2.375, 12.398, 17.49], [-3.199, 13.253, 17.492], [-3.501, 10.52, 17.444], [-3.882, 7.811, 17.595], [1.96, 9.764, 17.808], [-6.239, 11.022, 17.483], [-2.686, 15.991, 17.449], [1.212, 14.054, 19.493], [0.758, 11.375, 19.547], [0.35, 8.564, 19.545], [0.016, 5.868, 19.408], [-1.543, 14.412, 19.494], [-1.936, 11.711, 19.407], [-2.329, 9.013, 19.489], [-4.223, 14.862, 19.55], [-4.633, 12.052, 19.549], [-5.08, 9.372, 19.492], [-0.378, 12.883, 21.46], [-0.768, 10.155, 21.46], [-1.157, 7.427, 21.46], [2.35, 12.493, 21.46], [-3.106, 13.272, 21.46], [-3.496, 10.544, 21.46], [-3.885, 7.816, 21.46], [1.96, 9.765, 21.46], [-6.224, 10.934, 21.46], [-2.716, 16.0, 21.46], [1.181, 14.052, 23.406], [0.791, 11.324, 23.406], [0.402, 8.596, 23.406], [0.012, 5.868, 23.406], [-1.547, 14.442, 23.406], [-1.937, 11.714, 23.406], [-2.326, 8.986, 23.406], [-4.275, 14.831, 23.406], [-4.665, 12.103, 23.406], [-5.054, 9.375, 23.406]]}, "structure_relaxed_by_DFT": {"cell_angstrom": [[3.897, 7.794, 0.0], [-7.794, 3.897, 0.0], [0.0, 0.0, 28.906]], "elements": ["Sr", "Sr", "Sr", "Sr", "Sr", "O", "O", "O", "O", "O", "Ti", "Ti", "Ti", "Ti", "Ti", "O", "O", "O", "O", "O", "O", "O", "O", "O", "O", "Sr", "Sr", "Sr", "Sr", "Sr", "O", "O", "O", "O", "O", "Ti", "Ti", "Ti", "Ti", "Ti", "O", "O", "O", "O", "O", "O", "O", "O", "O", "O", "Sr", "Sr", "Sr", "Sr", "Sr", "O", "O", "O", "O", "O", "Ti", "Ti", "Ti", "Ti", "Ti", "O", "O", "O", "O", "O", "O", "O", "O", "O", "O", "Pd", "Pd", "Pd", "Pd", "Pd", "Pd", "Pd", "Pd", "Pd", "Pd", "Pd", "Pd", "Pd", "Pd", "Pd", "Pd", "Pd", "Pd", "Pd", "Pd", "Pd", "Pd", "Pd", "Pd", "Pd", "Pd", "Pd", "Pd", "Pd", "Pd", "Pd", "Pd", "Pd", "Pd", "Pd", "Pd", "Pd", "Pd", "Pd", "Pd"], "positions_angstrom": [[-3.896, 3.898, 5.688], [-3.896, 7.795, 5.688], [-7.793, 3.898, 5.688], [0.001, 3.898, 5.688], [0.001, 7.795, 5.688], [-1.949, 5.846, 5.5], [-1.949, 9.743, 5.5], [-5.846, 5.846, 5.5], [1.948, 5.846, 5.5], [-1.949, 1.948, 5.5], [-1.947, 5.846, 7.4], [-1.947, 9.743, 7.4], [-5.844, 5.846, 7.4], [1.95, 5.846, 7.4], [-1.947, 1.949, 7.4], [-3.897, 5.846, 7.446], [-3.897, 9.743, 7.446], [0.0, 1.949, 7.446], [0.0, 5.846, 7.446], [-3.897, 1.949, 7.446], [-1.947, 3.897, 7.447], [-1.947, 7.794, 7.447], [-5.844, 3.897, 7.447], [-5.844, 7.794, 7.447], [1.95, 7.794, 7.447], [-3.897, 3.897, 9.417], [-3.897, 7.794, 9.417], [0.0, 0.0, 9.417], [0.0, 3.897, 9.417], [0.0, 7.794, 9.417], [-1.949, 5.846, 9.417], [-1.949, 9.743, 9.417], [-5.846, 5.846, 9.417], [1.948, 5.846, 9.417], [-1.949, 1.948, 9.417], [-1.949, 5.858, 11.334], [-1.955, 9.742, 11.334], [-5.834, 5.852, 11.334], [1.954, 5.84, 11.333], [-1.947, 1.952, 11.331], [-3.906, 5.841, 11.32], [-3.886, 9.748, 11.321], [-0.001, 1.938, 11.367], [0.001, 5.847, 11.424], [-3.893, 1.96, 11.365], [-1.935, 3.895, 11.367], [-1.941, 7.785, 11.32], [-5.843, 3.897, 11.425], [1.946, 3.908, 11.32], [1.941, 7.797, 11.365], [-3.861, 3.901, 13.349], [-3.891, 7.798, 13.367], [-3.924, 11.7, 13.345], [0.003, 3.872, 13.344], [0.009, 7.831, 13.351], [-2.081, 5.869, 13.304], [-1.965, 9.609, 13.305], [-5.822, 5.982, 13.304], [2.084, 5.828, 13.305], [-1.949, 1.948, 13.348], [-1.882, 5.873, 15.182], [-1.96, 9.806, 15.182], [-5.818, 5.807, 15.183], [1.914, 5.834, 15.183], [-1.936, 1.96, 15.254], [-3.899, 5.806, 15.306], [-3.896, 9.783, 15.308], [0.011, 1.878, 15.278], [0.001, 5.847, 14.951], [-3.91, 2.024, 15.284], [-1.875, 3.909, 15.278], [-1.909, 7.793, 15.31], [-5.847, 3.899, 14.949], [1.909, 3.9, 15.306], [1.876, 7.783, 15.283], [-0.383, 12.914, 17.387], [-0.686, 10.177, 17.43], [-1.196, 7.418, 17.389], [2.373, 12.406, 17.436], [-3.188, 13.239, 17.433], [-3.494, 10.504, 17.39], [-3.887, 7.811, 17.521], [1.96, 9.758, 17.753], [-6.254, 11.008, 17.429], [-2.685, 15.996, 17.388], [1.202, 14.05, 19.421], [0.75, 11.375, 19.474], [0.342, 8.551, 19.473], [0.01, 5.862, 19.351], [-1.545, 14.412, 19.42], [-1.938, 11.707, 19.35], [-2.332, 9.003, 19.421], [-4.219, 14.863, 19.475], [-4.629, 12.039, 19.474], [-5.08, 9.366, 19.42], [-0.379, 12.878, 21.365], [-0.769, 10.15, 21.365], [-1.158, 7.422, 21.365], [2.349, 12.488, 21.365], [-3.107, 13.268, 21.365], [-3.497, 10.54, 21.365], [-3.886, 7.812, 21.365], [1.959, 9.76, 21.365], [-6.225, 10.929, 21.365], [-2.717, 15.995, 21.365], [1.18, 14.047, 23.311], [0.79, 11.319, 23.311], [0.4, 8.591, 23.311], [0.011, 5.863, 23.311], [-1.548, 14.437, 23.311], [-1.938, 11.709, 23.311], [-2.328, 8.981, 23.311], [-4.276, 14.826, 23.311], [-4.666, 12.098, 23.311], [-5.056, 9.37, 23.311]]}, "run_times": ["search of a film's placings with PET-MAD (115 atoms): 71 s on 16 vCPUs (Intel Xeon).", "r²SCAN+rVV10 relaxation of a slab, 5 runs (40 to 115 atoms): 38 to 271 s each on 16 vCPUs (AMD EPYC).", "r²SCAN+rVV10 levels of a slab (115 atoms): 128 s on 16 vCPUs (AMD EPYC)."]}